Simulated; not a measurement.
{"material": "A free film of monoclinic (P2₁/c) Hf0.5Zr0.5O2 with (001) faces, 6 layers of cations thick, in a 2×1 cell, at its crystal's own lattice, bare, doped with 1 × (2 Sc for Hf and 1 O vacancy) in the cell", "series": ["A free film of Hf0.5Zr0.5O2, 6 layers of cations thick, with 4 in each, at its crystal's own lattice, doped with 1 × (2 Sc for Hf and 1 O vacancy) in the cell. What changes is the phase and its face.", "A free film of monoclinic (P2₁/c) Hf0.5Zr0.5O2 with (001) faces, 6 layers of cations thick, in a 2×1 cell, at its crystal's own lattice, bare, doped with 1 × (a dopant's neutral group) in the cell. What changes is the dopant.", "A free film of a compound in the phase monoclinic (P2₁/c) with (001) faces, 6 layers of cations thick, in a 2×1 cell, at its crystal's own lattice, bare, doped with 1 × (2 Sc for the host's cation and 1 O vacancy) in the cell. What changes is the compound."], "method": "Plane-wave PAW DFT in VASP 6.6.1, with static nuclei and a 600 eV cutoff, on a neutral periodic film of Zr12Hf10Sc2O47 with 14 Å of vacuum and a dipole correction. It was cut from the crystal's r²SCAN+rVV10 structure (indexed on a cell of 5.109, 5.208 and 5.269 Å at 90.0°, 99.2° and 90.0°), with a face of 10.217 × 5.208 Å at 90.0°. Hf and Zr fill alternate planes, which cross the film. Energies are on a 1×2 k-mesh that is shifted off Γ. Levels are on a 1×2 one with Γ, which can miss a band's edge, and so are HSE06's energies, as differences from r²SCAN+rVV10's. One-shot HSE06 is HSE06's energy and levels on r²SCAN+rVV10's orbitals, without self-consistency. There is no vibrational energy, substrate or electrode. The cell has 24 cation sites, 4 in each layer, so the dopants aren't dilute. At each depth the learned potential PET-MAD, with an electrostatic term of ours, searched their sites and surroundings, from the undoped film's r²SCAN+rVV10 structure. The dopants stay in the named layers of cations, or for an anion beside them, and anything that only balances their charge may lie about a layer further. The middle is only 2 layers under a face's, so it isn't the bulk. It is both central layers, which dopants may share, so the sign of the vacuum's step there can depend on which the search took. A dopant may also take a Zr's place, and that Zr then takes a nearby Hf's in its layer. r²SCAN+rVV10 relaxed the lowest few, with every atom free and steps from PET-MAD, and the other functionals' values are single points on the lowest that keeps the phase, or failing that the lowest. For the solution energy the undoped film takes up 2 cations of bixbyite Sc2O3 and gives off 2 cations of monoclinic HfO2. By our own mark, a doped film keeps its phase if the bonds of the half of its cations that lie furthest from the dopants are, as vectors, within 0.16 Å of the undoped film's on average.", "known_errors": ["r²SCAN+rVV10's segregation energies, against 4 estimated from annealed surfaces (Y in ZrO2 and Al2O3, Ca in MgO and Mg in Al2O3): 143% off on average (our mark is 50%), and 3 are too large in size; 4 of 4 have the right sign. This missed our marks. Their trends across dopants, and the solution energies, are unchecked.", "The crystals' ionisation energies in HSE06, one-shot or self-consistent, against 9 from photoemission on oxides and GaN: 7% off on average (our mark is 10%), and 3 are too large in size; the changes between them are 71% off (mark 50%), and 24 of 27 go the right way. This missed our marks.", "A search with twice the effort, from another seed, found a lower form, by over 0.05 eV a cell, in 3 of 35 of the dopants' depths that keep their phase. The largest gain was 1.05 eV a cell, or 70% of their mean solution energy.", "In PBEsol, Quantum ESPRESSO's energies for each area differ from VASP's by 1.1% on average, in 82 of our bare films.", "On average over the 306 of our bare Hf0.5Zr0.5O2 films that had both, one-shot HSE06 differs from self-consistent HSE06 by 0.2% in the energy for each area, +0.05 eV (+0.6%) in the ionisation energy and +0.13 eV (+2.4%) in the gap.", "A dopant's own empty level may be further off. One-shot gaps are wider than self-consistent ones by 10% in TiO2, 32% in CeO2, and within 5% of them in our other compounds that had both.", "A doped film often has several nearly tied forms, and which is lowest can change the vacuum's step by 1 eV, or as much as its whole size."], "doubts": ["Some of these results are doubtful; see the notes after them."], "thickness_at_the_crystal's_density_nm": 1.56, "segregation_energy_eV_per_Sc": {"about": "The film's energy with the dopants there, over that with them in its middle.", "in the top layer": {"r²SCAN+rVV10": -0.805, "r²SCAN": -0.784, "PBEsol": -0.821, "LDA": -0.904, "one-shot HSE06": -0.818, "methods_agree_on_the_sign": "yes"}, "in the second layer": {"r²SCAN+rVV10": -0.31, "r²SCAN": -0.326, "PBEsol": -0.356, "LDA": -0.39, "one-shot HSE06": -0.438, "methods_agree_on_the_sign": "yes"}}, "about_the_edges": "Against the vacuum beside each face. The film's own edges are its last filled and first empty levels, wherever in the film they lie.", "the_undoped_film's_own_edges_eV": {"r²SCAN+rVV10": {"top": {"ionisation_energy": 7.33, "electron_affinity": 3.25}, "bottom": {"ionisation_energy": 7.81, "electron_affinity": 3.73}, "gap": 4.08}, "one-shot HSE06": {"top": {"ionisation_energy": 8.1, "electron_affinity": 2.8}, "bottom": {"ionisation_energy": 8.58, "electron_affinity": 3.28}, "gap": 5.3}}, "about_the_sites": "Coordinations are Hoppe's effective ones, with their weighted bond lengths, and charges are Bader's. A vacancy's place is the undoped film's O site that is left over when the others are paired with the doped film's anions. Those often move so that two or more sites share the vacancy, and another of them, a few Å away, could then as well have been given.", "with_the_dopants": {"in the top layer": {"search": "PET-MAD relaxed 805 starts, of which 0 left the phase, and r²SCAN+rVV10 relaxed 3. Of PET-MAD's starts, 9 came from the forms that like dopants or hosts take. The others ended +0.00 and +0.00 eV from this one.", "r²SCAN+rVV10_change_in_the_bonds_far_from_them_A": 0.01, "that_change_in_each_layer_from_the_top_A": [0.59, 0.12, 0.04, 0.02, 0.01, 0.01], "solution_energy_eV_per_Sc": {"r²SCAN+rVV10": -0.174, "r²SCAN": -0.132, "PBEsol": -0.211, "LDA": -0.291, "one-shot HSE06": -0.118, "methods_agree_on_the_sign": "yes"}, "change_from_the_undoped_film_in_the_top's_vacuum_over_the_bottom's_eV": {"PBEsol": -0.25}, "the_film's_own_edges_eV": {"r²SCAN+rVV10": {"top": {"ionisation_energy": 7.4, "electron_affinity": 3.04}, "bottom": {"ionisation_energy": 8.11, "electron_affinity": 3.75}, "gap": 4.36}, "one-shot HSE06": {"top": {"ionisation_energy": 8.15, "electron_affinity": 2.55}, "bottom": {"ionisation_energy": 8.86, "electron_affinity": 3.25}, "gap": 5.6}}, "r²SCAN+rVV10_sites": [{"what": "Sc", "depth_under_the_top_layer_A": 0.18, "coordination": 4.3, "bond_A": 2.013, "bader_charge_e": 2.06}, {"what": "Sc", "depth_under_the_top_layer_A": 0.14, "distances_to_those_before_A": [3.77], "coordination": 3.9, "bond_A": 1.984, "bader_charge_e": 2.03}, {"what": "O vacancy", "depth_under_the_top_layer_A": -1.18, "distances_to_those_before_A": [2.38, 3.03]}]}, "in the second layer": {"search": "PET-MAD relaxed 900 starts, of which 2 left the phase, and r²SCAN+rVV10 relaxed 4. Of PET-MAD's starts, 32 came from the forms that like dopants or hosts take. The others ended +0.00, +0.46 and +0.66 eV from this one.", "r²SCAN+rVV10_change_in_the_bonds_far_from_them_A": 0.01, "that_change_in_each_layer_from_the_top_A": [0.65, 0.26, 0.06, 0.03, 0.01, 0.01], "solution_energy_eV_per_Sc": {"r²SCAN+rVV10": 0.321, "r²SCAN": 0.326, "PBEsol": 0.254, "LDA": 0.223, "one-shot HSE06": 0.262, "methods_agree_on_the_sign": "yes"}, "change_from_the_undoped_film_in_the_top's_vacuum_over_the_bottom's_eV": {"PBEsol": -0.76, "LDA": -0.75}, "the_film's_own_edges_eV": {"r²SCAN+rVV10": {"top": {"ionisation_energy": 6.83, "electron_affinity": 2.65}, "bottom": {"ionisation_energy": 8.11, "electron_affinity": 3.94}, "gap": 4.17}, "one-shot HSE06": {"top": {"ionisation_energy": 7.58, "electron_affinity": 2.35}, "bottom": {"ionisation_energy": 8.86, "electron_affinity": 3.64}, "gap": 5.22}}, "r²SCAN+rVV10_sites": [{"what": "Sc", "depth_under_the_top_layer_A": 2.39, "coordination": 5.9, "bond_A": 2.131, "bader_charge_e": 2.11}, {"what": "Sc", "depth_under_the_top_layer_A": 2.19, "distances_to_those_before_A": [5.08], "coordination": 6.2, "bond_A": 2.169, "bader_charge_e": 2.1}, {"what": "O vacancy", "depth_under_the_top_layer_A": -1.16, "distances_to_those_before_A": [5.11, 3.74]}]}, "in the middle": {"search": "PET-MAD relaxed 891 starts, of which 49 left the phase, and r²SCAN+rVV10 relaxed 3. Of PET-MAD's starts, 31 came from the forms that like dopants or hosts take. The others ended +0.08 and +0.17 eV from this one.", "r²SCAN+rVV10_change_in_the_bonds_far_from_them_A": 0.14, "that_change_in_each_layer_from_the_top_A": [0.03, 0.07, 0.4, 0.31, 0.25], "solution_energy_eV_per_Sc": {"r²SCAN+rVV10": 0.631, "r²SCAN": 0.652, "PBEsol": 0.61, "LDA": 0.613, "one-shot HSE06": 0.7, "methods_agree_on_the_sign": "yes"}, "change_from_the_undoped_film_in_the_top's_vacuum_over_the_bottom's_eV": {"r²SCAN+rVV10": 0.3, "r²SCAN": 0.3, "PBEsol": 0.28, "LDA": 0.29}, "the_film's_own_edges_eV": {"r²SCAN+rVV10": {"top": {"ionisation_energy": 7.34, "electron_affinity": 3.75}, "bottom": {"ionisation_energy": 7.52, "electron_affinity": 3.93}, "gap": 3.59}, "one-shot HSE06": {"top": {"ionisation_energy": 8.11, "electron_affinity": 3.21}, "bottom": {"ionisation_energy": 8.28, "electron_affinity": 3.39}, "gap": 4.89}}, "r²SCAN+rVV10_sites": [{"what": "Sc", "depth_under_the_top_layer_A": 7.92, "coordination": 5.4, "bond_A": 2.095, "bader_charge_e": 2.09}, {"what": "Sc", "depth_under_the_top_layer_A": 5.27, "distances_to_those_before_A": [3.56], "coordination": 5.6, "bond_A": 2.094, "bader_charge_e": 2.1}, {"what": "O vacancy", "depth_under_the_top_layer_A": 7.2, "distances_to_those_before_A": [2.14, 2.31]}]}}, "r²SCAN+rVV10_structure_with_the_dopants_in_the_top_layer": {"cell_A": [[10.217, 0.0, 0.0], [0.0, 5.208, 0.0], [0.0, 0.0, 29.3]], "fractional_positions": {"O": "0.7058 0.7507 0.7611; 0.5033 0.2430 0.7557; 0.9659 0.1894 0.7518; 0.4351 0.7062 0.7052; 0.9329 0.6919 0.7009; 0.2322 0.2509 0.6869; 0.7312 0.2640 0.6865; 0.1917 0.7474 0.6734; 0.6992 0.7684 0.6701; 0.4871 0.2655 0.6632; 0.9885 0.2650 0.6574; 0.4669 0.8017 0.6145; 0.9694 0.7916 0.6116; 0.2721 0.2513 0.5963; 0.7721 0.2523 0.5944; 0.2327 0.7416 0.5848; 0.7321 0.7452 0.5828; 0.5386 0.2038 0.5683; 0.0422 0.1900 0.5670; 0.5087 0.6943 0.5234; 0.0083 0.6868 0.5228; 0.3153 0.2421 0.5057; 0.8147 0.2425 0.5048; 0.2730 0.7511 0.4960; 0.7751 0.7511 0.4932; 0.5821 0.2941 0.4775; 0.0836 0.2952 0.4775; 0.5575 0.7886 0.4317; 0.0515 0.7946 0.4314; 0.3569 0.2446 0.4164; 0.8561 0.2493 0.4161; 0.3155 0.7363 0.4077; 0.8173 0.7466 0.4027; 0.1202 0.2015 0.3885; 0.6195 0.2211 0.3872; 0.1214 0.7321 0.3371; 0.6183 0.7793 0.3337; 0.8876 0.2552 0.3301; 0.3731 0.1767 0.3279; 0.3775 0.6857 0.3230; 0.8735 0.7605 0.3121; 0.1580 0.2802 0.2959; 0.6521 0.3319 0.2938; 0.1040 0.7798 0.2465; 0.3906 0.8428 0.2420; 0.6708 0.8283 0.2403; 0.8996 0.2779 0.2389", "Zr": "0.8259 0.9749 0.7258; 0.5987 0.5137 0.7229; 0.3368 0.5438 0.6436; 0.8439 0.5390 0.6397; 0.3844 0.9549 0.5525; 0.8867 0.9530 0.5506; 0.4260 0.5378 0.4624; 0.9276 0.5338 0.4608; 0.4681 0.9509 0.3729; 0.9723 0.9556 0.3704; 0.0081 0.5104 0.2774; 0.5338 0.6478 0.2727", "Sc": "0.3883 0.0685 0.7140; 0.0672 0.4250 0.7129", "Hf": "0.1251 0.0271 0.6293; 0.6223 0.0459 0.6279; 0.1644 0.4511 0.5388; 0.6652 0.4554 0.5377; 0.2064 0.0339 0.4488; 0.7081 0.0433 0.4477; 0.2532 0.4384 0.3589; 0.7395 0.4760 0.3572; 0.2475 0.9279 0.2844; 0.7836 0.0641 0.2747"}}, "notes_on_the_results": {"doubts": ["With the dopants in the second layer, the O vacancy has ended at or partly at the top face, so the values there include its own segregation."]}, "run_times": ["a crystal's r²SCAN+rVV10 relaxation in VASP, with steps from PET-MAD, 8 runs (12 to 40 atoms): 246 to 2,091 s each on 16 vCPUs (AMD EPYC, Intel Xeon).", "a search of the faces with the learned potential PET-MAD, 4 runs (36 to 72 atoms): 219 to 600 s each on 16 vCPUs (AMD EPYC, Intel Xeon).", "a film's r²SCAN+rVV10 relaxation in VASP, with steps from PET-MAD, 14 runs (36 to 72 atoms): 528 to 1,376 s each on 16 vCPUs (AMD EPYC).", "a search of the dopants' sites with the learned potential PET-MAD, 12 runs (71 atoms): 202 to 575 s each on 32 vCPUs (AMD EPYC, Intel Xeon).", "a search of the dopants' sites with the learned potential PET-MAD, 14 runs (71 atoms): 20 to 169 s each on 8 vCPUs (AMD EPYC, Intel Xeon).", "a film's single points in VASP, in r²SCAN+rVV10, r²SCAN, PBEsol and the LDA, with Bader's charges by critic2, 4 runs (71 to 72 atoms): 1,134 to 2,049 s each on 16 vCPUs (AMD EPYC).", "a film's one-shot HSE06 single point in VASP, after one in r²SCAN+rVV10, 4 runs (71 to 72 atoms): 572 to 1,420 s each on 16 vCPUs (AMD EPYC).", "a crystal's single points in VASP, in r²SCAN+rVV10, r²SCAN, PBEsol and the LDA, with Bader's charges by critic2 (24 atoms): 379 s on 8 vCPUs (AMD EPYC).", "a crystal's one-shot HSE06 single point in VASP, after one in r²SCAN+rVV10, 2 runs (24 to 40 atoms): 148 to 729 s each on 16 vCPUs (AMD EPYC).", "a crystal's single points in VASP, in r²SCAN+rVV10, r²SCAN, PBEsol and the LDA, with Bader's charges by critic2, 2 runs (12 to 40 atoms): 176 to 1,396 s each on 16 vCPUs (AMD EPYC).", "a crystal's one-shot HSE06 single point in VASP, after one in r²SCAN+rVV10 (12 atoms): 135 s on 8 vCPUs (AMD EPYC)."]}